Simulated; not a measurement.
{"formula": "Ca2Au3", "space_group": "P4/mbm", "property": "optical response and colour of a metal", "method": {"name": "r²SCAN", "program": "dft", "known_error": "In our tests on 21 metals, its reflectance near 633 nm missed the measured one by 4 percentage points in the median, but by 19 to 28 in copper, TiN and AuAl₂, and in an earlier test by 38 in VN."}, "notes": ["The spectrum is that of independent particles, without local fields or spin–orbit coupling. The free electrons' damping isn't calculated, but taken as 0.1 eV. The transitions between bands are smeared by 0.1 eV, and their lifetimes, which would smooth peaks and dips, are left out.", "A reflectance is a flat surface's at normal incidence, and the colour is that of its mirror reflection in daylight. They and ε are means over polarisations. The film is free-standing and has that mean ε, and the sunlight is AM1.5G. The sphere is far smaller than the wavelength, and a value for a range is a mean over photon energy.", "r²SCAN puts the filled d bands of Au too high, so any transitions from them begin too low, in a true metal by some tenths of an eV.", "The lowest plasmon is taken as the first energy at which ε₁ rises through zero with an ε₂ under 2, or under 5 if that zero is sharp. The strongest peak of energy loss can lie far higher. Over 8 eV ε₁ often grazes zero, so the plasmon can be many eV wide, and another zero could have counted. Its energy hasn't been tested against measurement."], "values": {"unscreened_plasma_energy_of_free_electrons_eV": 4.69, "least_unscreened_plasma_energy_over_polarisations_eV": 4.45, "polarisation_of_plasmon_and_onset": "along c", "lowest_plasmon_eV": 10.5, "interband_onset_eV": null, "reflectance_percent": {"450 nm": 55, "550 nm": 56, "633 nm": 63, "650 nm": 64}, "permittivity_at_633_nm": {"ε1": -11, "ε2": 12}, "interband_ε2": {"0.5 eV": 24, "0.75 eV": 18, "1 eV": 31, "1.25 eV": 33, "1.5 eV": 28, "2 eV": 11, "3 eV": 5.0, "5 eV": 5.2}, "plasmonic_quality_−ε1/ε2_at_633_nm": 0.91, "colour_CIELAB": {"L*": 81, "a*": 3, "b*": 3, "C*": 4}, "sunlight_absorbed_by_an_opaque_piece_percent": 36, "daylight_through_a_10_nm_film_percent": 37, "width_of_hyperbolic_range_eV": 0.0, "absorption_of_a_small_sphere_in_water_um2_per_um3": {"400 to 700 nm": 26, "700 to 1350 nm": 7.3}, "mean_interband_ε2_from_800_to_2500_nm": 27}, "structure": {"cell": {"a": 7.676, "c": 3.938}, "sites": [["Ca", "4g", 0.1743, 0.6743, 0], ["Au", "2b", 0, 0, 0.5], ["Au", "4h", 0.3715, 0.8715, 0.5]], "relaxed_in": "r²SCAN", "starting_structure": "a calculated one from the Open Quantum Materials Database"}, "ground_state": {"method": "r²SCAN", "program": "dft", "energy_above_hull_meV_per_atom": 30, "magnetic_order": "none"}, "notes_on_the_results": {"notes": ["The free electrons' plasma energy is 4.69 eV (4.5 across c and 5.1 along c). The plasmon is given for light polarised along c, where the crystal conducts best. That polarisation's ε₁ first rises through zero at 2.36 eV, but with an ε₂ of 5.0 that is too damped to count as a plasmon. The lowest zero that is sharp, or has little loss, is the plasmon at 10.50 eV.", "Up to 8 eV, the mean ε₂ of the transitions between bands has local peaks of 33 at 1.2 eV and 6.0 at 4.5 eV. For light polarised along c, the ε₂ of the transitions between bands is already over 1 at 0.3 eV, the lowest energy that is looked at, so no onset is given. A clear window, in which it stays under 1 just above the plasmon, is looked for only where the plasmon lies under 5 eV.", "At 633 nm, by axis, ε is −15 + 14i across c and −1.8 + 6.7i along c. Depending on the polarisation, it reflects 73% across c and 43% along c, a contrast of 31 points by the unrounded values.", "Between 0.5 and 5 eV, a small sphere of it in water absorbs with its most prominent peak at 3.32 eV, where its cross-section for each volume is 80 μm² per μm³ and ε is −3.2 + 3.4i for the polarisation that absorbs most. The sphere's plasmon needs ε₁ near −3.5 and a small ε₂.", "From 2.36 eV to 3.97 eV, ε₁ is negative for one polarisation and positive for another, and that is the widest of several such stretches. But to count as hyperbolic it has to be larger in size than ε₂ in both, and no such range is 0.05 eV wide. Within that stretch it comes nearest at 2.76 eV, where ε is −8.1 + 5.6i across c and 3.4 + 5.0i along c.", "The remaining notes are on the crystal's structure and ground state.", "Another structure of this formula, one from Alexandria in space group Immm, lies 18 meV per atom below the crystal."]}, "run_times": {"this_property": ["r²SCAN single point with independent-particle optics (10 atoms, 252 k-points, 63-point k-mesh for the optics, 165 bands, k·p interpolation between the k-points): 1.9 min on 4 vCPUs (Intel Xeon)."]}}